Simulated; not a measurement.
{"formula": "Rb2LiCrO4", "space_group": "Fddd", "property": "effective masses", "method": {"name": "r²SCAN+U without spin–orbit coupling or phonons, as the bare bands' conductivity masses, averaged over each edge's carriers at 300 K", "program": "The DFT code and BoltzTraP2 26.3.1"}, "notes": ["A carrier's mass is the harmonic mean over directions.", "The distance to the next band is the least at one k-point, among the states within 0.1 eV of the edge.", "The masses are averaged over magnetic domains.", "The moments are held in their order, which a real crystal may have lost at 300 K. Another order, even of nearly the same energy, can halve or double a heavy mass.", "Values are capped at 50 mₑ. A heavier mass is only rough, and the interpolation's noise can make it far too light.", "These masses can depend strongly on the U, and with the same U two codes differed by a quarter in one of our tests. Real carriers in such a crystal may hop as small polarons, which are left out.", "The remaining notes are on the crystal's structure and ground state.", "r²SCAN+U can choose the wrong magnetic order, or give one to a crystal that really has none."], "caution": "Some of these results are doubtful; see the notes after them.", "structure": {"origin_choice": 2, "cell": {"a": 4.825, "b": 11.683, "c": 20.021}, "sites": [["Rb", "16g", 0.125, 0.125, 0.2981], ["Li", "8a", 0.125, 0.125, 0.125], ["Cr", "8b", 0.125, 0.125, 0.625], ["O", "32h", 0.0965, 0.2913, 0.8302]], "relaxed_in": "r²SCAN+U (U = 1 eV on Cr)", "starting_structure": "a calculated one from the Alexandria database"}, "values": {"electron_mass_mₑ": 16, "electron_masses_by_direction_mₑ": {"along b": 9.9, "along a": 15, "along c": 48}, "electron_density_of_states_mass_mₑ": 9.2, "effective_density_of_conduction_states_at_300_K_per_cm3": 7e+20, "distance_to_the_next_conduction_band_of_its_spin_eV": 0.0, "hole_mass_mₑ": "over 50", "hole_masses_by_direction_mₑ": {"along b": "over 50", "along c": "over 50", "along a": "over 50"}, "hole_density_of_states_mass_mₑ": 21, "effective_density_of_valence_states_at_300_K_per_cm3": 2.5e+21, "distance_to_the_next_valence_band_of_its_spin_eV": 0.0}, "ground_state": {"method": "r²SCAN+U", "program": "dft", "energy_above_hull_meV_per_atom": 78, "magnetic_order": "antiferromagnetic", "kind_of_order_is_decided_in_this_method": false}, "notes_on_the_results": {"notes": ["Holes: 65 mₑ along b, 130 along c and 170 along a, with a harmonic mean of 100. Their density-of-states mass, with all bands and valleys, is 21.3 mₑ. At the edge's own wavevector, the next band of its spin lies 0.04 eV lower. Among the states within 0.1 eV of the edge, that vertical distance falls to zero.", "The gap of these bands, 0.71 eV, is well under HSE06's, 2.51, but HSE06 can overstate the gaps of such compounds, so either may be the nearer.", "The magnetic cell is twice as large as the crystal's primitive cell. That folds the bands, so the next band can be the same one, brought from another wavevector.", "The remaining notes are on the crystal's structure and ground state.", "The magnetic order is undecided, since the lowest states are too close to rank with confidence.", "The gap depends on the order: in r²SCAN+U and on the same k-points, another state, with a net moment of 1.0 μB per formula unit, has a gap that is 0.26 eV narrower.", "In our tests on oxides of tetravalent or pentavalent Cr, so narrow a gap in r²SCAN with a U was typically a quarter of HSE06's. So it may be several times too narrow, though the only one that we could set against measurement was too wide."], "on_the_method": {"known_error": "We have no test on magnets or on bands as narrow as its electrons' and holes', whose masses depend strongly on the functional and the U, and whose real carriers often hop as small polarons."}}, "run_times": {"this_property": ["r²SCAN+U single point with band energies, 5 runs (32 atoms, 80 k-points, spin-polarised): from 30 s (bands at 58 k-points) to 6.0 min (bands at 320 k-points) on 16 vCPUs, summing to 13 min.", "BoltzTraP2, band interpolation and Boltzmann transport (32 atoms, 8 bands, 95 irreducible k-points): 3 s on 4 vCPUs (AMD EPYC).", "Together these used 3.6 vCPU-hours."]}}